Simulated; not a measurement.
{"formula": "YB6", "space_group": "Pm-3m", "property": "the elastic constants, and the bulk, shear and Young's moduli", "method": {"name": "small strains, starting from the crystal as relaxed in rVV10", "program": "VASP 6.6.1", "run_in": "rVV10", "as_run": ["VASP strained the relaxed crystal, in rVV10."], "in_general": "The cell is strained slightly along each independent direction, its atoms are relaxed, and the elastic constants are read from the stresses, in the ground state's own method and magnetic order. The moduli are Hill's means for a dense polycrystal at 0 K. They say how a perfect crystal gives at first, and nothing of when it yields or breaks. Our DFT code, VASP or ABINIT gives the forces and stresses, and our own scripts fit the constants to them. Outside our DFT code they also relax the atoms, and they correct VASP's stress for its cutoff."}, "notes": ["VASP strained the relaxed crystal, in rVV10."], "caution": "Some of these results are doubtful; see the notes after them.", "structure": {"cell": {"a": 4.101}, "sites": [["Y", "1a", 0, 0, 0], ["B", "6f", 0.199, 0.5, 0.5]], "relaxed_in": "rVV10", "starting_structure": "a calculated one from the Materials Project"}, "values": {"bulk_modulus_in_GPa": 172, "shear_modulus_in_GPa": 78, "Young's_modulus_in_GPa": 204}, "notes_on_the_results": {"notes": ["Elastic constants in GPa (atoms relaxed under strains of about 2%): C₁₁ = 453, C₁₂ = 32.1, C₄₄ = 34.3.", "A polycrystal, by Hill's mean: bulk modulus 172 GPa, shear modulus 78.1 GPa, Young's modulus 204 GPa, Poisson's ratio 0.30. The crystal is so anisotropic that the mean is only a rough guide, since Reuss's and Voigt's bounds put the shear modulus between 51.6 and 105 GPa."]}, "run_times": {"this_calculation": ["The learned potential PET-OMat, finite-difference Hessian to precondition DFT's relaxation, 2 runs (7 atoms): 5 s each on 4 vCPUs (AMD EPYC).", "VASP, rVV10 relaxation in a fixed cell for the elastic constants, 2 runs (7 atoms, 17×17×17 k-mesh, 3 steps): 4.5 to 6.6 min each on 16 vCPUs (Intel Xeon).", "Together these used 3.0 vCPU-hours."]}}